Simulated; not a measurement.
{"formula": "Ba(BF4)(PF6)", "space_group": "P-62m", "property": "Seebeck coefficient against doping and temperature", "of": {"carriers": "holes"}, "method": {"name": "Boltzmann equation at a constant relaxation time, on HSE06's bands with spin–orbit coupling, as our own script fitted them to its levels and r²SCAN's", "program": "The DFT code and BoltzTraP2 26.3.1", "known_error": "In our only tests with gaps over 1 eV in r²SCAN, on three oxides and TiCoSb, whose gaps reach 2.2 eV, it fell short of all 14 measured coefficients, typically by a third. Our checks add no k-points between the lines that a note describes, so a value can occasionally be off by several times what they show, above all where many bands cross near an edge, as in a supercell."}, "notes": ["Each mass is that of one parabolic band with as many holes and the same conductivity or Seebeck coefficient.", "The values without an axis are for grains of all orientations side by side.", "While one sign of carrier conducts, the coefficient depends on how the relaxation time changes with energy, and not on its length. The second set of values has scattering in proportion to the density of states, which in doped crystals missed measurements by more, nearly always falling short, and sometimes had the wrong sign.", "Doping only moves the Fermi level in the static crystal's bands, which is crude at 10²¹ per cm³. Phonon drag and polarons are left out, and whether the crystal can be so doped or so heated isn't calculated.", "The remaining notes are on the crystal's structure and ground state.", "The gap of a halide in r²SCAN is typically 25 to 35% too narrow, by our tests."], "caution": "Some of these results are doubtful; see the notes after them.", "structure": {"cell": {"a": 10.407, "c": 6.171}, "sites": [["Ba", "1a", 0, 0, 0], ["Ba", "2d", "1/3", "2/3", 0.5], ["B", "3g", 0.2486, 0, 0.5], ["P", "3f", 0.5623, 0, 0], ["F", "3f", 0.4098, 0, 0], ["F", "3f", 0.7174, 0, 0], ["F", "6i", 0.1717, 0, 0.3148], ["F", "6k", 0.1264, 0.39, 0.5], ["F", "12l", 0.1276, 0.6276, 0.1861]], "relaxed_in": "r²SCAN", "starting_structure": "a calculated one from the Materials Project"}, "values": {"net_doping_per_cm3": [1e+18, 1e+19, 1e+20, 1e+21], "seebeck_coefficient_microvolt_per_K": {"300 K": [778, 580, 382, 185], "600 K": [848, 650, 452, 254], "900 K": [883, 685, 487, 288]}, "seebeck_coefficient_with_scattering_by_density_of_states_microvolt_per_K": {"300 K": [735, 536, 338, 145], "600 K": [823, 625, 427, 230], "900 K": [870, 671, 473, 276]}, "seebeck_coefficient_by_axis_microvolt_per_K": {"a": {"300 K": [784, 586, 388, 193], "600 K": [857, 658, 460, 263], "900 K": [888, 690, 492, 293]}, "c": {"300 K": [772, 574, 375, 177], "600 K": [838, 639, 441, 243], "900 K": [877, 678, 480, 282]}}, "conductivity_over_relaxation_time_1e18_per_ohm_m_s": {"300 K": [0.00094, 0.0094, 0.093, 0.81], "600 K": [0.00044, 0.0044, 0.043, 0.4], "900 K": [0.00029, 0.0029, 0.029, 0.27]}, "conductivity_over_relaxation_time_by_axis_1e18_per_ohm_m_s": {"a": {"300 K": [0.00074, 0.0074, 0.073, 0.64], "600 K": [0.00037, 0.0037, 0.036, 0.34], "900 K": [0.00025, 0.0025, 0.025, 0.24]}, "c": {"300 K": [0.0014, 0.013, 0.13, 1.1], "600 K": [0.00058, 0.0058, 0.058, 0.53], "900 K": [0.00037, 0.0037, 0.036, 0.35]}}, "fermi_level_below_the_valence_band_top_eV": {"300 K": [-0.19, -0.13, -0.07, -0.01], "600 K": [-0.44, -0.32, -0.2, -0.08], "900 K": [-0.7, -0.52, -0.34, -0.16]}, "conductivity_mass_in_electron_masses": {"300 K": [30, 30, 30, 35], "600 K": [64, 64, 65, 70], "900 K": [98, 98, 98, 100]}, "seebeck_mass_in_electron_masses": {"300 K": [9.1, 9.1, 9.0, 8.4], "600 K": [7.8, 7.8, 7.8, 7.6], "900 K": [6.8, 6.8, 6.8, 6.7]}, "highest_power_factor_over_relaxation_time_1e10_W_per_m_K2_s": {"300 K": 2.8, "600 K": 2.6, "900 K": 2.3}, "doping_at_that_power_factor_per_cm3": {"300 K": 9e+20, "600 K": 1e+21, "900 K": 1e+21}, "seebeck_coefficient_at_that_power_factor_microvolt_per_K": {"300 K": 195, "600 K": 254, "900 K": 288}, "gap_of_these_bands_eV": 10.01}, "ground_state": {"method": "r²SCAN", "program": "dft", "energy_above_hull_meV_per_atom": 0, "magnetic_order": "none"}, "notes_on_the_results": {"notes": ["The holes are so heavy that they may hop rather than move in bands, which the calculation assumes.", "The bands are r²SCAN's, corrected by a fit to HSE06's own levels at 32 k-points. Near the edges the fit misses a point that is left out of it by about 2 meV, on average.", "The bands have a gap of 10.01 eV, against a gap of 8.58 eV in r²SCAN with spin–orbit coupling.", "Within 0.3 eV of their top, the valence bands have maxima at Γ (one valley, shared by 2 bands), at Γ (one valley, 0.07 eV lower), at M (one valley, 0.10 eV lower), at A (one valley, 0.10 eV lower) and further off at other points. Valleys with a barrier of under 15 meV between them count as one. Where two bands cross, the interpolation can make the crossing look like a valley.", "The sums count the calculated bands' states within 1.2 eV of the band edges, with BoltzTraP2's limit on the Fermi function's argument (fd._FD_XMAX) set to 60. For the second set, our script finds the mean squared velocity at each energy in bins of 0.005 meV, on up to eight randomly shifted k-meshes.", "BoltzTraP2 interpolated the bands from 100 k-points that symmetry leaves distinct, and misses further points near the edges by about 1 meV. The crystal's lattice planes lie up to 9.0 Å apart, so each k-point near a band edge was put on a line of 16 across the zone, at right angles to those planes. As a check, the sums were repeated with lines of half as many, with other random shifts. That changes the given tables of Seebeck coefficients and conductivities by 3% or less, with a coefficient's size taken as at least 86 μV/K and at most 500.", "The highest power factor is sought among the dopings of 10¹⁷ to 10²¹ per cm³ that give the coefficient the carriers' own sign, and leave the Fermi level within 0.5 eV of the gap. At 600 and 900 K it is still rising at one of those limits."]}, "run_times": {"this_property": ["r²SCAN+SOC single point with band energies, 3 runs (39 atoms, 36 k-points): from 38 s (bands at 4 k-points) to 2.1 min (bands at 40 k-points) on 16 vCPUs (AMD EPYC), summing to 3.6 min.", "Gaussian-process model of a hybrid's correction to the bands, 3 runs: 1 s each on 4 vCPUs (Intel Xeon), summing to 3 s.", "HSE06+SOC single point with band energies, 5 runs (39 atoms, 12 k-points, light settings): from 18 min (bands at 5 k-points) to 26 min (bands at 6 k-points) on 8 vCPUs, summing to 1.7 h.", "r²SCAN+SOC single point with band energies, 2 runs (39 atoms, 36 k-points, bands at 37 k-points): 4.2 to 4.4 min each on 16 vCPUs (Intel Xeon).", "BoltzTraP2, band interpolation and Boltzmann transport, 2 runs (39 atoms, 66 bands): 88 s (100 irreducible k-points) and 94 s (50 irreducible k-points) on 4 vCPUs (Intel Xeon).", "BoltzTraP2, band interpolation and search for valleys (39 atoms, 66 bands, 32 irreducible k-points): 4 s on 4 vCPUs (Intel Xeon).", "Together these used 17 vCPU-hours."]}}